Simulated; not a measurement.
{"formula": "BiMnO3", "space_group": "C2/c", "property": "relaxed structure and ground state", "method": {"name": "revPBE+D3", "program": "dft", "in_general": "The crystal is relaxed with density functional theory in a plane-wave PAW code, using revPBE+D3, with spin. That is revPBE, a GGA functional, with the D3(BJ) correction for dispersion forces. DFT starts from a learned potential's guess (PET-MAD or PET-OMat) where that lies near the starting structure, and from the starting structure too where the guess goes far. A few collinear magnetic orders are tried wherever a moment survives, and the relaxation keeps the starting symmetry unless such an order lowers it. All this is at 0 K, for perfectly ordered crystals, without zero-point energy, spin–orbit coupling or a Hubbard U.", "caveats": ["The ground state's runs didn't search the filling of the open d or f shell, so a state of lower energy, perhaps with a gap, may have been missed."]}, "structure": {"cell": {"a": 9.568, "b": 5.532, "c": 9.706, "beta": 108.56}, "sites": [["Bi", "8f", 0.1331, 0.2189, 0.6268], ["Mn", "4c", 0.25, 0.25, 0], ["Mn", "4e", 0, 0.2361, 0.25], ["O", "8f", 0.0883, 0.1948, 0.0846], ["O", "8f", 0.1545, 0.4629, 0.3747], ["O", "8f", 0.1485, 0.0342, 0.8415]], "relaxed_in": "revPBE+D3", "starting_structure": "a calculated one from the Materials Project", "before_relaxation": {"space_group": "C2/c", "cell": {"a": 9.709, "b": 5.7, "c": 10, "beta": 110.85}, "sites": [["Bi", "8f", 0.137, 0.2177, 0.6236], ["Mn", "4c", 0.25, 0.25, 0], ["Mn", "4e", 0, 0.213, 0.25], ["O", "8f", 0.096, 0.1747, 0.079], ["O", "8f", 0.1464, 0.4334, 0.3716], ["O", "8f", 0.1494, 0.0433, 0.8344]]}}, "values": {"volume_Å3_per_atom": 12.18, "density_g_per_cm3": 8.51, "formation_energy_eV_per_atom": -1.416, "band_gap_eV": 0.0, "magnetic_order": "ferromagnetic", "net_spin_moment_μB_per_formula_unit": 4.0, "largest_atomic_spin_moment_μB": 3.48}, "notes_on_the_results": {"notes": ["Relaxed BiMnO₃: space group C2/c, 20 atoms in the primitive cell, 12.18 Å³ per atom, 8.51 g/cm³", "Neighbours: Bi has 8 O at 2.27 to 2.99 Å [2 more O at 3.15 to 3.23 Å]. Mn1 has 6 O (2 at 1.95, 2 at 1.99 and 2 at 2.03 Å) [MnO₆ octahedron, angles 84 to 96°]. Mn2 has 6 O (2 at 2.02, 2 at 2.05 and 2 at 2.06 Å) [MnO₆ octahedron, angles 82 to 103°]. O1 has 2 Mn at 1.99 and 2.05 Å (151° apart) and 2 Bi at 2.34 and 2.44 Å. O2 has 2 Mn at 2.02 and 2.03 Å (161° apart) and 3 Bi (1 at 2.27, 1 at 2.86 and 1 at 2.94 Å). O3 has 2 Mn at 1.95 and 2.06 Å (153° apart) and 3 Bi (1 at 2.28, 1 at 2.66 and 1 at 2.99 Å). The shortest Bi–Mn distance is 3.22 Å, Bi–Bi 3.80 Å and Mn–Mn 3.89 Å.", "Formation energy: −1.416 eV per atom, from rhombohedral Bi (space group R-3m), antiferromagnetic γ-Mn (space group I4/mmm, not its usual form) and O₂ molecules.", "Magnetism: ferromagnetic, with a net moment of 4.00 μB per formula unit (μ₀M = 0.766 T). The pairs that O bridges at over 140° are Mn–O–Mn at 3.89 to 4.00 Å (151 to 161°). The moments within atomic spheres, whose radii are about 0.4 of each atom's shortest bond and so grow with it, are Mn1 3.11, Mn2 3.48, O1 0.04, O2 0.05, O3 0.04 μB.", "This is the lowest state found from 15 collinear starts. On the structure relaxed from parallel spins, rougher runs with fewer k-points give the states these energies in meV per Mn, by the share of pairs that are opposed: parallel, 0; none of Mn1–Mn2 at 3.89 Å, half at 3.91 Å, none at 4.00 Å and half of Mn2–Mn2 at 5.51 Å, +15.1; half of Mn1–Mn2 at 3.89 Å, half at 3.91 Å, half at 4.00 Å and all of Mn2–Mn2 at 5.51 Å, +49; all of Mn1–Mn2 at 3.89 Å, all at 3.91 Å, all at 4.00 Å and none of Mn2–Mn2 at 5.51 Å, +246. With each relaxed and with the full k-points, the best other state of short period (none of Mn1–Mn2 at 3.89 Å, all at 3.91 Å, none at 4.00 Å and all of Mn2–Mn2 at 5.51 Å) lies 27 meV per Mn higher. An order that turns over less often, as with two layers up and two down, or unevenly, as with one spin in four, lies closer to parallel spins, at +9.8 meV per Mn with the full k-points, but isn't counted as the best other state. The list leaves out further states, from +50 up.", "Band gap (revPBE+D3): none, as the valence and conduction bands overlap, by at least 0.28 eV. The density of states at the Fermi level, averaged over about 0.1 eV, is 0.12 per eV per atom. Its spin polarisation is 100%, in favour of the majority spin. It is a half-metal: the minority spin has a gap of 2.38 eV, with the Fermi level 2.03 eV above the gap's lower edge."]}, "run_times": {"this_calculation": ["revPBE+D3 single point, 8 runs (20 atoms, spin-polarised): from 18 s (32 k-points) to 22 s (96 k-points, light settings) on 4 vCPUs (Intel Xeon), summing to 2.6 min.", "revPBE+D3 single point, 18 runs (spin-polarised): from 6 s (20 atoms, 108 k-points, light settings) to 2.3 min (80 atoms, 120 k-points) on 16 vCPUs, summing to 8.4 min.", "revPBE+D3 relaxation, 5 runs (spin-polarised): from 39 s (20 atoms, 81 k-points, 8 steps) to 2.0 min (80 atoms, 48 k-points, 9 steps) on 16 vCPUs, summing to 6.0 min.", "revPBE+D3 single point with band energies, 4 runs (20 atoms, 480 k-points, spin-polarised): from 24 s (bands at 6 k-points) to 67 s (bands at 242 k-points) on 16 vCPUs, summing to 2.5 min.", "s-dftd3, D3 dispersion energies at several volumes (20 atoms): 1 s on 4 vCPUs (AMD EPYC).", "Together these used 4.7 vCPU-hours."]}}